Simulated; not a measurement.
{"formula": "Gd2Ti0.5Sn1.5O7", "space_group": "Fd-3m", "property": "random alloy", "of": {"alloy": "Gd2(Ti1-xSnx)2O7", "x": 0.75}, "method": {"name": "r²SCAN on a special quasirandom cell of 88 atoms, at 0 K and without the entropy of mixing; the gap is HSE06's without spin–orbit coupling, from that cell's highest filled level to its lowest empty one", "program": "The DFT code, and icet 4.0 for the arrangement", "known_error": "In our tests on 35 oxides of early transition metals to which it gave over 4 eV, HSE06's gap was always wider than the measured one, mostly an edge of absorption, by 1.0 eV on average."}, "notes": ["The gap is that of one small arrangement, whose outermost levels may lie on a few atoms, so it can differ in a larger cell.", "In our tests two codes' mixing energies differed by up to 1.3 meV per atom, which here would be 0.04 eV in the interaction parameter.", "r²SCAN can choose the wrong magnetic order for an end member, or give one to a crystal that really has none.", "The cell holds only 4 Ti atoms, so it is a rough stand-in for a random alloy.", "The distances are means over each shared site's 6 nearest atoms."], "caution": "Some of these results are doubtful; see the notes after them.", "structure": {"origin_choice": 2, "cell": {"a": 10.404}, "sites": [["Gd", "16c", 0, 0, 0], [{"Ti": 0.25, "Sn": 0.75}, "16d", 0.5, 0.5, 0.5], ["O", "8a", 0.125, 0.125, 0.125], ["O", "48f", 0.4165, 0.125, 0.125]], "relaxed_in": "r²SCAN", "starting_structure": "one between the relaxed Gd2Ti2O7 and Gd2Sn2O7, both begun in the structure of Gd2Ti2O7, which is a calculated one from the Materials Project"}, "values": {"band_gap_eV": 4.72, "mixing_energy_meV_per_atom": 4.2, "interaction_parameter_eV_per_shared_site": 0.123, "formation_energy_eV_per_atom": -2.995, "net_spin_moment_μB_per_atom": 0.0, "mean_sizes_of_spin_moments_in_atomic_spheres_μB": {"Gd": 6.85}, "density_g_per_cm3": 7.41, "volume_Å3_per_atom": 12.8, "volume_above_vegards_law_percent": 0.0, "mean_nearest_neighbour_distances_Å": {"Ti–O": 1.97, "Sn–O": 2.05}}, "ground_state": {"method": "r²SCAN", "program": "dft", "energy_above_hull_meV_per_atom": 4}, "notes_on_the_results": {"notes": ["By a learned potential, Gd2Ti2O7 would distort in this structure and gain 2 meV per atom. Its energy and volume leave that out, while the alloy's cell was free to distort, so the mixing energy may be too low, and the departure from Vegard's law may be the distortion's.", "The cell's spins were started in the antiferromagnetic order that was found for Gd2Sn2O7. No other start was tried, so a lower state may exist, and a real alloy's spins may be disordered. The mixing energy is taken from each end member's own lowest state, which for Gd2Ti2O7 is antiferromagnetic.", "The structure is the supercell's average, in Gd2Ti2O7's symmetry, and the atoms lie up to 0.18 Å from its sites. A learned potential took the relaxation's first steps, and DFT finished it.", "The formation energy is relative to ferromagnetic hcp Gd, grey Sn, ω-Ti (lower in r²SCAN than its usual form) and O₂ molecules."]}, "run_times": {"this_property": ["r²SCAN single point, 4 runs (22 atoms, 4×4×4 k-mesh, spin-polarised): from 10 s to 14 s (both of those: light settings) on 4 vCPUs (AMD EPYC), summing to 47 s.", "r²SCAN single point, 5 runs (spin-polarised): from 10 s (22 atoms, 6×6×6 k-mesh) to 22 s (44 atoms, 32 k-points, light settings) on 16 vCPUs (AMD EPYC), summing to 80 s.", "r²SCAN relaxation (22 atoms, 4×4×4 k-mesh, spin-polarised, 5 steps): 10 s on 16 vCPUs (AMD EPYC).", "r²SCAN single point with band energies, 2 runs (22 atoms, 6×6×6 k-mesh, spin-polarised): 20 s (bands at 8 k-points) and 26 s (bands at 51 k-points) on 16 vCPUs (AMD EPYC).", "The learned potential PET-OMat, first guess at the structure, which DFT may not use (22 atoms): 7 s on 4 vCPUs (Intel Xeon).", "r²SCAN single point, 7 runs (22 atoms, spin-polarised): from 12 s (3×3×3 k-mesh, light settings) to 19 s (4×4×4 k-mesh) on 4 vCPUs, summing to 1.7 min.", "r²SCAN single point, 5 runs (spin-polarised): from 12 s (44 atoms, 32 k-points, light settings) to 9.2 min (88 atoms, 45 k-points) on 16 vCPUs, summing to 10 min.", "r²SCAN relaxation, 3 runs (22 atoms, 3×3×3 k-mesh, spin-polarised): from 9 s (2 steps) to 31 s (6 steps) on 4 vCPUs, summing to 67 s.", "r²SCAN relaxation (88 atoms, 12 k-points, spin-polarised, 6 steps): 4.9 min on 16 vCPUs (Intel Xeon).", "r²SCAN single point with band energies, 5 runs (spin-polarised): from 19 s (22 atoms, 5×5×5 k-mesh, bands at 4 k-points) to 10 min (88 atoms, 45 k-points, bands at 37 k-points) on 16 vCPUs (Intel Xeon), summing to 28 min.", "The learned potential PET-OMat, relaxations of the shaken end members, with the choice of their supercell (88 atoms): 72 s on 4 vCPUs (AMD EPYC).", "icet and the learned potential PET-OMat, search for a special quasirandom structure, and its relaxation to start DFT from (88 atoms): 31 s on 4 vCPUs (AMD EPYC).", "HSE06 single point with band energies (88 atoms, 8 k-points, bands at 3 k-points, spin-polarised): 9.8 min on 32 vCPUs (Intel Xeon).", "Together these used 18 vCPU-hours.", "Its runs, timed or not, include those on its pure end members."]}}